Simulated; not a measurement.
{"series": "dissociative adsorption, as the crystal changes (reaction: AsH₂C(CH₃)₃(g) → AsHC(CH₃)₃* + H*; face: (001)-2×1; cover of the other sites: H; site: the two atoms of one dimer)", "what_changes": "the crystal", "about": "These values are gathered from the members' own records, and the series may have further members that aren't given here. A pair of members is compared in the methods that have both. The methods disagree on it if two put it in opposite orders, each by more than any stated margin, and it's otherwise too close to tell if one is within that margin. Signs are counted likewise. A percentage is null where the mean size is within the margin. Agreement between methods doesn't show that they're right.", "quantities": [{"quantity": "the barrier from the lowest earlier minimum on the surface to the saddle, in eV", "methods_and_checks": ["Plane-wave PAW DFT on slabs in the DFT code, with no zero-point terms. A learned potential proposed the structures, r²SCAN+rVV10 converged them, and any other method is a single point on those. This sort of step missed our check against measurements. Against 3 measured activation energies of hydrides' and HCl's sticking on Si(001) and Ge(001), with zero-point terms added and the lowest of our mechanisms for each, r²SCAN+rVV10 was off by 0.33 eV on average (98% of their mean size), and too low in each. On the same structures the error was 0.26 eV (77%) in HSE06-D3(BJ), 0.21 eV (62%) in rev-vdW-DF2, 0.19 eV (57%) in RPBE. An apparent activation energy of sticking is only a rough measure of the saddle's energy from the gas. RPBE has no dispersion term, so can put a state that dispersion binds, as it does a large adsorbed molecule, far too high. The methods' agreement is therefore also counted without it. A value “on a cluster” is a hybrid's on the slab, corrected to the named method on a cluster that is cut from it, and so isn't independent of that hybrid's."], "members": [{"member": "Ge, at the two atoms of one dimer (bare Ge and bare Ge)", "r²SCAN+rVV10": 0.61, "HSE06-D3(BJ)": 0.69, "rev-vdW-DF2": 0.62, "RPBE": 0.53, "ωB97M-V on a cluster": 0.96}, {"member": "Si, at the two atoms of one dimer (bare Si and bare Si)", "r²SCAN+rVV10": 0.43, "HSE06-D3(BJ)": 0.49, "rev-vdW-DF2": 0.4, "RPBE": 0.33, "ωB97M-V on a cluster": 0.71}], "agreement": {"margin": 0.03, "all methods but RPBE and ωB97M-V on a cluster": {"on_each_member's_sign": {"agree": 2, "disagree": 0}, "on_each_pair's_order": {"agree": 1, "disagree": 0}}, "all methods": {"on_each_member's_sign": {"agree": 2, "disagree": 0}, "on_each_pair's_order": {"agree": 1, "disagree": 0}}, "HSE06-D3(BJ) against r²SCAN+rVV10": {"on_each_member's_sign": {"agree": 2, "disagree": 0}, "on_each_pair's_order": {"agree": 1, "disagree": 0}, "mean_difference": 0.07, "mean_absolute_difference_as_percent_of_the_mean_size": 13.5, "mean_absolute_difference_in_changes_between_members_as_percent_of_their_mean_size": 11.1}, "rev-vdW-DF2 against r²SCAN+rVV10": {"on_each_member's_sign": {"agree": 2, "disagree": 0}, "on_each_pair's_order": {"agree": 1, "disagree": 0}, "mean_difference": -0.01, "mean_absolute_difference_as_percent_of_the_mean_size": 3.8, "mean_absolute_difference_in_changes_between_members_as_percent_of_their_mean_size": 22.2}, "RPBE against r²SCAN+rVV10": {"on_each_member's_sign": {"agree": 2, "disagree": 0}, "on_each_pair's_order": {"agree": 1, "disagree": 0}, "mean_difference": -0.09, "mean_absolute_difference_as_percent_of_the_mean_size": 17.3, "mean_absolute_difference_in_changes_between_members_as_percent_of_their_mean_size": 11.1}, "ωB97M-V on a cluster against r²SCAN+rVV10": {"on_each_member's_sign": {"agree": 2, "disagree": 0}, "on_each_pair's_order": {"agree": 1, "disagree": 0}, "mean_difference": 0.315, "mean_absolute_difference_as_percent_of_the_mean_size": 60.6, "mean_absolute_difference_in_changes_between_members_as_percent_of_their_mean_size": 38.9}}}, {"quantity": "the largest rise on the whole way from the reactants to the products, any desorption included, in eV", "methods_and_checks": ["Plane-wave PAW DFT on slabs in the DFT code, with no zero-point terms. A learned potential proposed the structures, r²SCAN+rVV10 converged them, and any other method is a single point on those. This sort of step missed our check against measurements. Against 3 measured activation energies of hydrides' and HCl's sticking on Si(001) and Ge(001), with zero-point terms added and the lowest of our mechanisms for each, r²SCAN+rVV10 was off by 0.33 eV on average (98% of their mean size), and too low in each. On the same structures the error was 0.26 eV (77%) in HSE06-D3(BJ), 0.21 eV (62%) in rev-vdW-DF2, 0.19 eV (57%) in RPBE. An apparent activation energy of sticking is only a rough measure of the saddle's energy from the gas. RPBE has no dispersion term, so can put a state that dispersion binds, as it does a large adsorbed molecule, far too high. The methods' agreement is therefore also counted without it. A value “on a cluster” is a hybrid's on the slab, corrected to the named method on a cluster that is cut from it, and so isn't independent of that hybrid's."], "members": [{"member": "Ge, at the two atoms of one dimer (bare Ge and bare Ge)", "r²SCAN+rVV10": 0.61, "HSE06-D3(BJ)": 0.69, "rev-vdW-DF2": 0.62, "RPBE": 0.53, "ωB97M-V on a cluster": 0.96}, {"member": "Si, at the two atoms of one dimer (bare Si and bare Si)", "r²SCAN+rVV10": 0.43, "HSE06-D3(BJ)": 0.49, "rev-vdW-DF2": 0.4, "RPBE": 0.33, "ωB97M-V on a cluster": 0.71}], "agreement": {"margin": 0.03, "all methods but RPBE and ωB97M-V on a cluster": {"on_each_member's_sign": {"agree": 2, "disagree": 0}, "on_each_pair's_order": {"agree": 1, "disagree": 0}}, "all methods": {"on_each_member's_sign": {"agree": 2, "disagree": 0}, "on_each_pair's_order": {"agree": 1, "disagree": 0}}, "HSE06-D3(BJ) against r²SCAN+rVV10": {"on_each_member's_sign": {"agree": 2, "disagree": 0}, "on_each_pair's_order": {"agree": 1, "disagree": 0}, "mean_difference": 0.07, "mean_absolute_difference_as_percent_of_the_mean_size": 13.5, "mean_absolute_difference_in_changes_between_members_as_percent_of_their_mean_size": 11.1}, "rev-vdW-DF2 against r²SCAN+rVV10": {"on_each_member's_sign": {"agree": 2, "disagree": 0}, "on_each_pair's_order": {"agree": 1, "disagree": 0}, "mean_difference": -0.01, "mean_absolute_difference_as_percent_of_the_mean_size": 3.8, "mean_absolute_difference_in_changes_between_members_as_percent_of_their_mean_size": 22.2}, "RPBE against r²SCAN+rVV10": {"on_each_member's_sign": {"agree": 2, "disagree": 0}, "on_each_pair's_order": {"agree": 1, "disagree": 0}, "mean_difference": -0.09, "mean_absolute_difference_as_percent_of_the_mean_size": 17.3, "mean_absolute_difference_in_changes_between_members_as_percent_of_their_mean_size": 11.1}, "ωB97M-V on a cluster against r²SCAN+rVV10": {"on_each_member's_sign": {"agree": 2, "disagree": 0}, "on_each_pair's_order": {"agree": 1, "disagree": 0}, "mean_difference": 0.315, "mean_absolute_difference_as_percent_of_the_mean_size": 60.6, "mean_absolute_difference_in_changes_between_members_as_percent_of_their_mean_size": 38.9}}}, {"quantity": "the saddle's energy from the gas, in eV", "methods_and_checks": ["Plane-wave PAW DFT on slabs in the DFT code, with no zero-point terms. A learned potential proposed the structures, r²SCAN+rVV10 converged them, and any other method is a single point on those. This sort of step missed our check against measurements. Against 3 measured activation energies of hydrides' and HCl's sticking on Si(001) and Ge(001), with zero-point terms added and the lowest of our mechanisms for each, r²SCAN+rVV10 was off by 0.33 eV on average (98% of their mean size), and too low in each. On the same structures the error was 0.26 eV (77%) in HSE06-D3(BJ), 0.21 eV (62%) in rev-vdW-DF2, 0.19 eV (57%) in RPBE. An apparent activation energy of sticking is only a rough measure of the saddle's energy from the gas. RPBE has no dispersion term, so can put a state that dispersion binds, as it does a large adsorbed molecule, far too high. The methods' agreement is therefore also counted without it. A value “on a cluster” is a hybrid's on the slab, corrected to the named method on a cluster that is cut from it, and so isn't independent of that hybrid's."], "members": [{"member": "Ge, at the two atoms of one dimer (bare Ge and bare Ge)", "r²SCAN+rVV10": -0.6, "HSE06-D3(BJ)": -0.72, "rev-vdW-DF2": -0.38, "RPBE": 0.33, "ωB97M-V on a cluster": -0.33}, {"member": "Si, at the two atoms of one dimer (bare Si and bare Si)", "r²SCAN+rVV10": -0.85, "HSE06-D3(BJ)": -1.02, "rev-vdW-DF2": -0.74, "RPBE": 0.02, "ωB97M-V on a cluster": -0.64}], "agreement": {"margin": 0.03, "all methods but RPBE and ωB97M-V on a cluster": {"on_each_member's_sign": {"agree": 2, "disagree": 0}, "on_each_pair's_order": {"agree": 1, "disagree": 0}}, "all methods": {"on_each_member's_sign": {"agree": 0, "disagree": 1, "too_close_to_tell": 1}, "on_each_pair's_order": {"agree": 1, "disagree": 0}}, "HSE06-D3(BJ) against r²SCAN+rVV10": {"on_each_member's_sign": {"agree": 2, "disagree": 0}, "on_each_pair's_order": {"agree": 1, "disagree": 0}, "mean_difference": -0.145, "mean_absolute_difference_as_percent_of_the_mean_size": 20.0, "mean_absolute_difference_in_changes_between_members_as_percent_of_their_mean_size": 20.0}, "rev-vdW-DF2 against r²SCAN+rVV10": {"on_each_member's_sign": {"agree": 2, "disagree": 0}, "on_each_pair's_order": {"agree": 1, "disagree": 0}, "mean_difference": 0.165, "mean_absolute_difference_as_percent_of_the_mean_size": 22.8, "mean_absolute_difference_in_changes_between_members_as_percent_of_their_mean_size": 44.0}, "RPBE against r²SCAN+rVV10": {"on_each_member's_sign": {"agree": 0, "disagree": 1, "too_close_to_tell": 1}, "on_each_pair's_order": {"agree": 1, "disagree": 0}, "mean_difference": 0.9, "mean_absolute_difference_as_percent_of_the_mean_size": 124.1, "mean_absolute_difference_in_changes_between_members_as_percent_of_their_mean_size": 24.0}, "ωB97M-V on a cluster against r²SCAN+rVV10": {"on_each_member's_sign": {"agree": 2, "disagree": 0}, "on_each_pair's_order": {"agree": 1, "disagree": 0}, "mean_difference": 0.24, "mean_absolute_difference_as_percent_of_the_mean_size": 33.1, "mean_absolute_difference_in_changes_between_members_as_percent_of_their_mean_size": 24.0}}}, {"quantity": "the adsorption energy, in eV", "methods_and_checks": ["Plane-wave PAW DFT on slabs in the DFT code, with no zero-point terms. A learned potential proposed the structures, r²SCAN+rVV10 converged them, and any other method is a single point on those. This sort of step missed our check against measurements. Against 3 measured activation energies of hydrides' and HCl's sticking on Si(001) and Ge(001), with zero-point terms added and the lowest of our mechanisms for each, r²SCAN+rVV10 was off by 0.33 eV on average (98% of their mean size), and too low in each. On the same structures the error was 0.26 eV (77%) in HSE06-D3(BJ), 0.21 eV (62%) in rev-vdW-DF2, 0.19 eV (57%) in RPBE. An apparent activation energy of sticking is only a rough measure of the saddle's energy from the gas. RPBE has no dispersion term, so can put a state that dispersion binds, as it does a large adsorbed molecule, far too high. The methods' agreement is therefore also counted without it. A value “on a cluster” is a hybrid's on the slab, corrected to the named method on a cluster that is cut from it, and so isn't independent of that hybrid's."], "members": [{"member": "Ge, at the two atoms of one dimer (bare Ge and bare Ge)", "r²SCAN+rVV10": -1.21, "HSE06-D3(BJ)": -1.41, "rev-vdW-DF2": -1.0, "RPBE": -0.2, "ωB97M-V on a cluster": -1.29}, {"member": "Si, at the two atoms of one dimer (bare Si and bare Si)", "r²SCAN+rVV10": -1.28, "HSE06-D3(BJ)": -1.51, "rev-vdW-DF2": -1.13, "RPBE": -0.32, "ωB97M-V on a cluster": -1.35}], "agreement": {"margin": 0.03, "all methods but RPBE and ωB97M-V on a cluster": {"on_each_member's_sign": {"agree": 2, "disagree": 0}, "on_each_pair's_order": {"agree": 1, "disagree": 0}}, "all methods": {"on_each_member's_sign": {"agree": 2, "disagree": 0}, "on_each_pair's_order": {"agree": 1, "disagree": 0}}, "HSE06-D3(BJ) against r²SCAN+rVV10": {"on_each_member's_sign": {"agree": 2, "disagree": 0}, "on_each_pair's_order": {"agree": 1, "disagree": 0}, "mean_difference": -0.215, "mean_absolute_difference_as_percent_of_the_mean_size": 17.3, "mean_absolute_difference_in_changes_between_members_as_percent_of_their_mean_size": 42.9}, "rev-vdW-DF2 against r²SCAN+rVV10": {"on_each_member's_sign": {"agree": 2, "disagree": 0}, "on_each_pair's_order": {"agree": 1, "disagree": 0}, "mean_difference": 0.18, "mean_absolute_difference_as_percent_of_the_mean_size": 14.5, "mean_absolute_difference_in_changes_between_members_as_percent_of_their_mean_size": 85.7}, "RPBE against r²SCAN+rVV10": {"on_each_member's_sign": {"agree": 2, "disagree": 0}, "on_each_pair's_order": {"agree": 1, "disagree": 0}, "mean_difference": 0.985, "mean_absolute_difference_as_percent_of_the_mean_size": 79.1, "mean_absolute_difference_in_changes_between_members_as_percent_of_their_mean_size": 71.4}, "ωB97M-V on a cluster against r²SCAN+rVV10": {"on_each_member's_sign": {"agree": 2, "disagree": 0}, "on_each_pair's_order": {"agree": 1, "disagree": 0}, "mean_difference": -0.075, "mean_absolute_difference_as_percent_of_the_mean_size": 6.0, "mean_absolute_difference_in_changes_between_members_as_percent_of_their_mean_size": 14.3}}}, {"quantity": "the reaction energy, in eV", "methods_and_checks": ["Plane-wave PAW DFT on slabs in the DFT code, with no zero-point terms. A learned potential proposed the structures, r²SCAN+rVV10 converged them, and any other method is a single point on those. This sort of step missed our check against measurements. Against 3 measured activation energies of hydrides' and HCl's sticking on Si(001) and Ge(001), with zero-point terms added and the lowest of our mechanisms for each, r²SCAN+rVV10 was off by 0.33 eV on average (98% of their mean size), and too low in each. On the same structures the error was 0.26 eV (77%) in HSE06-D3(BJ), 0.21 eV (62%) in rev-vdW-DF2, 0.19 eV (57%) in RPBE. An apparent activation energy of sticking is only a rough measure of the saddle's energy from the gas. RPBE has no dispersion term, so can put a state that dispersion binds, as it does a large adsorbed molecule, far too high. The methods' agreement is therefore also counted without it. A value “on a cluster” is a hybrid's on the slab, corrected to the named method on a cluster that is cut from it, and so isn't independent of that hybrid's."], "members": [{"member": "Ge, at the two atoms of one dimer (bare Ge and bare Ge)", "r²SCAN+rVV10": -2.09, "HSE06-D3(BJ)": -2.23, "rev-vdW-DF2": -1.68, "RPBE": -0.84, "ωB97M-V on a cluster": -2.2}, {"member": "Si, at the two atoms of one dimer (bare Si and bare Si)", "r²SCAN+rVV10": -2.75, "HSE06-D3(BJ)": -2.88, "rev-vdW-DF2": -2.52, "RPBE": -1.62, "ωB97M-V on a cluster": -2.84}], "agreement": {"margin": 0.03, "all methods but RPBE and ωB97M-V on a cluster": {"on_each_member's_sign": {"agree": 2, "disagree": 0}, "on_each_pair's_order": {"agree": 1, "disagree": 0}}, "all methods": {"on_each_member's_sign": {"agree": 2, "disagree": 0}, "on_each_pair's_order": {"agree": 1, "disagree": 0}}, "HSE06-D3(BJ) against r²SCAN+rVV10": {"on_each_member's_sign": {"agree": 2, "disagree": 0}, "on_each_pair's_order": {"agree": 1, "disagree": 0}, "mean_difference": -0.135, "mean_absolute_difference_as_percent_of_the_mean_size": 5.6, "mean_absolute_difference_in_changes_between_members_as_percent_of_their_mean_size": 1.5}, "rev-vdW-DF2 against r²SCAN+rVV10": {"on_each_member's_sign": {"agree": 2, "disagree": 0}, "on_each_pair's_order": {"agree": 1, "disagree": 0}, "mean_difference": 0.32, "mean_absolute_difference_as_percent_of_the_mean_size": 13.2, "mean_absolute_difference_in_changes_between_members_as_percent_of_their_mean_size": 27.3}, "RPBE against r²SCAN+rVV10": {"on_each_member's_sign": {"agree": 2, "disagree": 0}, "on_each_pair's_order": {"agree": 1, "disagree": 0}, "mean_difference": 1.19, "mean_absolute_difference_as_percent_of_the_mean_size": 49.2, "mean_absolute_difference_in_changes_between_members_as_percent_of_their_mean_size": 18.2}, "ωB97M-V on a cluster against r²SCAN+rVV10": {"on_each_member's_sign": {"agree": 2, "disagree": 0}, "on_each_pair's_order": {"agree": 1, "disagree": 0}, "mean_difference": -0.1, "mean_absolute_difference_as_percent_of_the_mean_size": 4.1, "mean_absolute_difference_in_changes_between_members_as_percent_of_their_mean_size": 3.0}}}]}